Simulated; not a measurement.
{"formula": "CaCoO3", "space_group": "P2_1/m", "property": "Bader charges", "method": {"name": "r²SCAN+U (U = 2.3 eV on Co), with Bader's analysis of the density", "program": "our DFT code", "known_error": "In our tests on over 100 crystals, our DFT code's and VASP's mean charges of an element differed by 0.01 e in the median, and by about 0.3 e at most, in perchlorates, where our DFT code's match a calculation with all the electrons."}, "notes": ["A Bader charge is not an oxidation state: in a salt it's usually smaller, and in an alloy it also counts how the atoms share the space.", "Our own script averages the atoms' charges, and gives any maximum of the density on a bond between two like atoms of a non-metal or metalloid to those atoms.", "The remaining notes are on the crystal's structure and ground state.", "In our tests on oxides, the gap in r²SCAN with a U missed measured ones by 0.5 eV on average, and was about as often too wide as too narrow.", "r²SCAN+U can choose the wrong magnetic order, or give one to a crystal that really has none.", "With a U, an order of the d orbitals can distort a crystal far more than it really does."], "structure": {"cell": {"a": 2.922, "b": 7.032, "c": 5.034, "beta": 105.77}, "sites": [["Ca", "2e", 0.2517, 0.25, 0.5039], ["Co", "2a", 0, 0, 0], ["O", "2e", 0.9248, 0.25, 0.8723], ["O", "4f", 0.3719, 0.5465, 0.7535]], "relaxed_in": "r²SCAN+U (U = 2.3 eV on Co)", "starting_structure": "a calculated one from the Alexandria database"}, "values": {"mean_charges_e": {"Ca": 1.57, "Co": 1.65, "O": -1.07}, "mean_basin_volumes_Å3": {"Ca": 10.3, "Co": 6.9, "O": 10.9}}, "ground_state": {"method": "r²SCAN+U", "program": "our DFT code", "energy_above_hull_meV_per_atom": 100, "magnetic_order": "antiferromagnetic"}, "notes_on_the_results": {"notes": ["The remaining notes are on the crystal's structure and ground state.", "The crystal's relaxation began in space group Cmcm with 10 atoms in the primitive cell, and didn't keep that symmetry."]}, "run_times": {"this_property": ["Our DFT code, r²SCAN+U single point with Bader charges (20 atoms, 210 k-points, spin-polarised): 62 s on 16 vCPUs (AMD EPYC)."]}}